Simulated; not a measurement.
{"film": "amorphous InGaZnO₄ of low density (5.24 g/cm³)", "defect": "one added H", "method": "Plane-wave PAW DFT in VASP 6.6.1, with the potentials In_d, Ga_d_GW, Zn, O and H, at 450 eV, in a periodic amorphous cell of about 72 metal atoms, made self-consistent at the one k-point (¼, ¼, ¼). Each run begins with a rough one in PBEsol, which in a charged cell gives a BRMIX warning, as it starts from neutral atoms. Every run is a single point at a structure that r²SCAN relaxed in our DFT code, in a cell that a learned potential had quenched. A defect's structure is a minimum from a search about one site. It needn't be the lowest there, nor its charge the stable one. The cell has one defect for about 100 O, and a uniform background cancels any charge. Its O are matched to the perfect film's by the least movement, which also names any vacant site, and a distance from the defect is from the nearest of that site and its H. r²SCAN and LAK are meta-GGAs, and HSE06 is a screened hybrid. A shift is a core electron's binding energy, as XPS sees it, less its element's mean in the perfect cell. An initial-state shift has no hole, and is that of the depth of r²SCAN's 1s level, for the metals too. A shift with the hole comes from the cost in total energy of taking an electron from one atom's O 1s, In 3d, Ga 2p or Zn 2p shell and out of the cell, while the valence electrons relax, without spin, and the atoms and the other core electrons are held. That cost less the 1s level's depth is set against its mean over eight O, or two atoms of that metal, drawn at random from the perfect cell, and the difference is added to the initial-state shift. A defect's cell is aligned with the perfect one on the levels of the half of the atoms that lie furthest from the defect. The atoms described are any hydroxyl's O, the nearest metal to any H on metal and, where electrons are trapped, the nearby metal or pair of metals whose spheres gain most s electrons in r²SCAN. Beside an H, those must also match the metals that hold the electrons in our DFT code. If that leaves no O or no metal, the most changed one is added, which is that within 4 Å whose 1s level the defect moves most, up or down. In, Ga and Zn count as bonded to O within 2.65, 2.35 and 2.5 Å, and to H within 2.45, 2.2 and 2.25, and H to O within 1.3.", "film's_making": "The film is modelled by 8 cubic, periodic and stoichiometric cells of 168 atoms, with no surface and no hydrogen of their own. A learned potential cooled each from a melt, at 10 K/ps from 1,900 to 700 K, in a swollen box that it then released, which left it less dense, with wider voids. r²SCAN relaxed the cells to zero pressure, though a cube keeps a shear stress of about 1 GPa, and aged them: it put a vacancy (neutral, and +2) or a proton at each O, or a hydride beside each metal atom, relaxed, undid that and relaxed again, and kept any form that was over 0.04 eV lower with no O–O or metal–metal bond. A wider search can still find lower ones. A sputtered or ALD film isn't made so, and its structure may differ.", "known_errors": "An initial-state shift can have the wrong sign beside a defect: in our first 450 or so defects, r²SCAN's hole added 0.4 to 1.0 eV at a hydroxyl, and took 0.3 to 1.0 eV from a metal with trapped electrons, 0.2 ± 0.1 from a hydride's metal and 0.1 ± 0.2 from an O beside a vacancy. Beside a charged defect that was alone, with no free carriers, the shifts would be roughly 0.2 eV higher for each positive charge and lower for each negative one, which can be 100% of them, and that isn't added. The few drawn atoms leave the zero of the shifts with a hole unsure by about 0.04 eV, or 8% of a shift of 0.5 eV. In five defects' cells, a cutoff of 600 eV or four k-points moved r²SCAN's shifts by at most 0.01 eV, or 2% of their mean size. Between gases, such shifts were within about 5% of those of PySCF with all electrons, though each metal had only two or three gases. No larger cell was tried, and no second code has repeated a film.", "lab_check": "Against hydroxyls' measured O 1s shifts in eight crystalline hydroxides and oxyhydroxides, r²SCAN's were 14% (0.16 eV) off on average, mostly too small, which passes our bar of 25%. LAK's and HSE06's were 12% off. In amorphous InGaZnO₄, ZnGa₂O₄ and ZnAl₂O₄, seven separations of O 1s from a metal's line, less the same in that metal's own oxide, were 92% (0.23 eV) off in r²SCAN, which misses that bar, though the sources themselves scatter by 0.1 to 0.3 eV. The shifts of metal–metal bonds in GaSe and InSe had the right sign and were 33% too small, but are too few for a test. No shift at a vacancy or a hydride was checked.", "series": "XPS shifts: added H atoms in amorphous InGaZnO₄ of low density (5.24 g/cm³)", "cell": {"name": "cell 6, site 143", "atoms_with_no_defect": "In24 Ga24 Zn24 O96", "side_Å": 13.49, "film's_density_g/cm³": 5.24}, "charge": "−1", "hydrogen_is": "H on metal", "atoms_within_4_Å_of_the_defect_or_described_below,_by_their_numbers_in_this_cell,_xyz_in_Å": "H 168: 0.00 0.00 0.00; Zn 70: 0.68 0.27 -1.47; Zn 65: 1.47 -0.36 0.97; O 158: 2.37 -1.10 -0.61; O 121: 2.24 1.46 0.87; O 97: -0.74 0.24 -2.76; O 114: 1.23 -1.38 2.53; O 86: -1.83 -2.15 -1.47; Zn 64: 0.99 2.50 1.86; O 90: 1.99 1.56 -2.13; Ga 25: -2.31 -0.61 -2.36; O 93: 0.31 1.39 3.26; O 143: -1.01 3.18 1.46; Ga 29: 3.09 1.88 -0.67; Zn 58: -0.34 -2.88 -2.43; O 167: -3.56 0.30 -1.39; Zn 52: -2.64 2.78 0.49; Zn 48: -1.55 1.90 3.01; Ga 36: 0.63 -0.29 3.85", "about_this_form": ["This form came from a search for H on metal, which usually isn't the lowest at this charge: in r²SCAN a hydroxyl beside a metal–metal bond is often lower."], "atoms": [{"line": "O 1s of atom 158", "is": "the most changed O within 4 Å", "neighbours_(and_how_many_O_each_metal_has)": "Ga at 1.87 Å (4 O), Zn at 1.97 Å (3 O), In at 2.17 Å (5 O), Zn at 2.34 Å (3 O)", "from_the_defect_Å": 2.69, "in_the_perfect_film": "Zn at 1.96 Å (4 O), Ga at 1.97 Å (5 O), Zn at 2.09 Å (4 O), In at 2.19 Å (5 O)", "moved_from_there_Å": 0.12, "initial-state_shift_in_r²SCAN_eV": -0.32, "of_which_the_change_from_the_perfect_film_eV": -0.32, "shift_with_the_hole_eV": {"r²SCAN": -0.41, "LAK": -0.44, "HSE06": -0.44}}, {"line": "Zn 2p of atom 70", "is": "the nearest metal to an H on metal", "neighbours": "O at 1.92, 1.95 and 2.34 Å; H at 1.64 Å; nearest metal Zn at 2.64 Å", "from_the_defect_Å": 1.64, "in_the_perfect_film": "O at 1.97, 1.98, 2.09 and 2.12 Å; nearest metal Zn at 3.03 Å", "moved_from_there_Å": 1.09, "initial-state_shift_in_r²SCAN_eV": 0.57, "of_which_the_change_from_the_perfect_film_eV": 0.38, "shift_with_the_hole_eV": {"r²SCAN": 0.31, "LAK": 0.28, "HSE06": 0.3}}], "other_atoms_within_4_Å": {"columns": "the atom (and its neighbours), its distance from the defect in Å, its initial-state shift in r²SCAN, and the change in that from the perfect film, in eV", "rows": ["Zn 65 (3 O and 1 H, was 4 O) 1.80 -0.10 -0.10", "O 121 (GaZn2) 2.81 -0.39 -0.15", "O 97 (GaZn2) 2.87 -0.10 0.08", "O 114 (GaZn2) 3.13 -0.58 -0.21", "O 86 (Ga2Zn) 3.18 0.37 0.07", "Zn 64 (4 O) 3.27 -0.41 0.08", "O 90 (InGaZn) 3.31 0.13 0.25", "Ga 25 (4 O) 3.36 -0.20 0.05", "O 93 (GaZn2) 3.56 -0.45 0.04", "O 143 (InZn3) 3.64 0.05 0.03", "Ga 29 (4 O) 3.68 0.05 0.13", "Zn 58 (4 O) 3.78 0.04 0.03", "O 167 (Ga2Zn) 3.83 0.22 0.09", "Zn 52 (3 O) 3.87 0.51 0.06", "Zn 48 (4 O) 3.88 -0.34 0.04", "Ga 36 (4 O) 3.91 -0.41 -0.05"]}, "initial-state_shifts_in_r²SCAN_of_the_cell's_96_O": {"mean_change_from_the_perfect_film_of_the_9_within_4_Å_eV": -0.01, "greatest_eV": {"here": 1.06, "at_the_same_sites_in_the_perfect_film": 1.04}, "number_over_+0.8_eV": {"here": 4, "at_the_same_sites_in_the_perfect_film": 4}}, "rough_addition_to_the_shifts_beside_the_defect_if_it_were_alone,_with_no_background_or_free_carriers,_as_a_point_charge_in_the_film's_calculated_static_permittivity_eV": -0.25, "mean_seconds_for_one_hole_on_16_vCPUs,_with_the_last_two_starting_from_r²SCAN's_orbitals": {"the start in PBEsol": 296, "r²SCAN": 450, "LAK": 466, "HSE06": 2788}, "run_times": ["r²SCAN ground state, with core levels and field gradients, in VASP, 2 runs (168 to 169 atoms): 827 to 881 s each on 16 vCPUs (AMD EPYC).", "single points with a core hole in r²SCAN, then LAK, then HSE06, in VASP, 2 runs (169 atoms): 3,908 to 4,095 s each on 16 vCPUs (AMD EPYC, Intel Xeon).", "LAK ground state, with core levels and field gradients, in VASP (169 atoms): 1,359 s on 16 vCPUs (AMD EPYC).", "HSE06 ground state, with core levels and field gradients, in VASP (169 atoms): 3,127 s on 16 vCPUs (Intel Xeon)."]}